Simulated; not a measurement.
{"series": "Single impacts of Ar at 75 eV on bare faces of the class: layered, along the normal, aimed at a point 0.1 Å from the middle of the widest gap between the top atoms", "what_changes": "the material or face, and with it the cell", "about": "These values are gathered from the members' own records, and the series may have further members that aren't given here. A pair of members is compared in the methods that have both. The methods disagree on it if two put it in opposite orders, each by more than any stated margin, and it's otherwise too close to tell if one is within that margin. Signs are counted likewise. A percentage is null where the mean size is within the margin. Agreement between methods doesn't show that they're right.", "quantities": [{"quantity": "the share of its energy that the projectile takes away, in %", "methods_and_checks": ["Each value is from one trajectory of a neutral atom into a slab at rest, by Born–Oppenheimer dynamics in VASP in the functional that is named. It hasn't been checked against measurements. The periodic cells are small, which can change what leaves and the damage. Such cells were tested against much larger ones with Ar, on a learned potential. Where either cell lost an atom off its top, both lost as many in about 70%. The counts of broken bonds differed by 28% of their mean. Bonds are judged by distance."], "members": [{"member": "a free monolayer of h-BN", "note": "In r²SCAN: The Ar goes right through the slab, and keeps 29.11 eV (38.8% of its energy). Nothing else leaves within 496 fs. No bond is left broken or new.", "r²SCAN": 38.8}, {"member": "a monolayer of MoS₂", "note": "In r²SCAN: The Ar goes right through the slab, and keeps 49.99 eV (66.7% of its energy). Nothing else leaves within 384 fs. No bond is left broken or new.", "r²SCAN": 66.7}]}, {"quantity": "the greatest kinetic energy of any of the slab's atoms, in eV", "methods_and_checks": ["Each value is from one trajectory of a neutral atom into a slab at rest, by Born–Oppenheimer dynamics in VASP in the functional that is named. It hasn't been checked against measurements."], "members": [{"member": "a free monolayer of h-BN", "r²SCAN": 6.46}, {"member": "a monolayer of MoS₂", "r²SCAN": 2.51}]}, {"quantity": "the potential energy at the step with the greatest force on the projectile, in eV", "methods_and_checks": ["Single points in VASP on structures from one r²SCAN trajectory for each member, counted from the slab at rest and the projectile far away. All the methods share those structures, and what an impact leaves is partly chance, so their agreement doesn't make a jump between members a trend. No such energy has been checked against a measurement."], "members": [{"member": "a free monolayer of h-BN", "r²SCAN": 24.04, "r²SCAN+rVV10": 23.89, "PBEsol": 22.36, "RPBE": 24.02}, {"member": "a monolayer of MoS₂", "r²SCAN": 13.06, "r²SCAN+rVV10": 12.88, "PBEsol": 11.9, "RPBE": 13.35}], "agreement": {"margin": 0.2, "all methods": {"on_each_member's_sign": {"agree": 2, "disagree": 0}, "on_each_pair's_order": {"agree": 1, "disagree": 0}}, "r²SCAN+rVV10 against r²SCAN": {"on_each_member's_sign": {"agree": 2, "disagree": 0}, "on_each_pair's_order": {"agree": 1, "disagree": 0}, "mean_difference": -0.165, "mean_absolute_difference_as_percent_of_the_mean_size": 0.9, "mean_absolute_difference_in_changes_between_members_as_percent_of_their_mean_size": 0.3}, "PBEsol against r²SCAN": {"on_each_member's_sign": {"agree": 2, "disagree": 0}, "on_each_pair's_order": {"agree": 1, "disagree": 0}, "mean_difference": -1.42, "mean_absolute_difference_as_percent_of_the_mean_size": 7.7, "mean_absolute_difference_in_changes_between_members_as_percent_of_their_mean_size": 4.7}, "RPBE against r²SCAN": {"on_each_member's_sign": {"agree": 2, "disagree": 0}, "on_each_pair's_order": {"agree": 1, "disagree": 0}, "mean_difference": 0.135, "mean_absolute_difference_as_percent_of_the_mean_size": 0.8, "mean_absolute_difference_in_changes_between_members_as_percent_of_their_mean_size": 2.8}}}]}